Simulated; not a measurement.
{"formula": "PbPaUS6", "space_group": "P-31c", "property": "Bader charges", "method": {"name": "r²SCAN+rVV10, with Bader's analysis of the density", "program": "our DFT code", "known_error": "In our tests on over 100 crystals, our DFT code's and VASP's mean charges of an element differed by 0.01 e in the median, and by about 0.3 e at most, in perchlorates, where our DFT code's match a calculation with all the electrons."}, "notes": ["A Bader charge is not an oxidation state: in a salt it's usually smaller, and in an alloy it also counts how the atoms share the space.", "Our own script averages the atoms' charges, and gives any maximum of the density on a bond between two like atoms of a non-metal or metalloid to those atoms.", "The values leave out spin–orbit coupling.", "The remaining notes are on the crystal's structure and ground state.", "Few compounds of Pa have been made, so a missing competing phase is likelier than usual.", "A partly filled 5f shell has several states in r²SCAN, and a calculation can end in one that is up to 0.1 eV per atom above the lowest, with another gap and another ranking of the magnetic orders.", "The ground state's moments on uranium are the spins alone, without the orbital moments that spin–orbit coupling brings. The real moments on uranium, and their order, may be quite different, or they may vanish.", "r²SCAN puts the filled 5f levels of uranium too high and the empty ones too low, so the real gap may be much wider than r²SCAN's.", "With spin–orbit coupling a gap in r²SCAN+rVV10 is usually too narrow, so it needn't be nearer the real one than the gap without.", "r²SCAN+rVV10 can choose the wrong magnetic order, or give one to a crystal that really has none."], "caution": "The crystal's structure or ground state is in some doubt; see the notes after the results.", "structure": {"cell": {"a": 6.911, "c": 11.924}, "sites": [["Pb", "2b", 0, 0, 0], ["Pa", "2c", "1/3", "2/3", 0.25], ["U", "2d", "2/3", "1/3", 0.25], ["S", "12i", 0.0028, 0.3648, 0.6306]], "relaxed_in": "r²SCAN+rVV10", "starting_structure": "a calculated one from the Alexandria database"}, "values": {"mean_charges_e": {"Pb": 1.21, "Pa": 2.36, "U": 2.19, "S": -0.96}, "mean_basin_volumes_Å3": {"Pb": 25.3, "Pa": 18.8, "U": 18.4, "S": 30.6}}, "ground_state": {"method": "r²SCAN+rVV10", "program": "our DFT code", "energy_above_hull_meV_per_atom": 63, "magnetic_order": "antiferromagnetic", "kind_of_order_is_decided_in_this_method": false}, "notes_on_the_results": {"notes": ["The remaining notes are on the crystal's structure and ground state.", "The magnetic order is undecided, since the lowest states are too close to rank with confidence.", "The gap depends on the order: in r²SCAN+rVV10 and on the same k-points, another state, with a net moment of 1.0 μB per formula unit, has a gap that is 0.05 eV narrower."]}, "run_times": {"this_property": ["Our DFT code, r²SCAN+rVV10 single point with Bader charges (18 atoms, 96 k-points, spin-polarised): 2.2 min on 16 vCPUs (Intel Xeon)."]}}